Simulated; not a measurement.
{"material": "HfO2 with Ca on 3.12% of the cation sites and compensating vacancies on 1.56% of the O sites, as a (001) film at 0% biaxial strain", "series": ["Fluorite oxides with 1 Ca on cation sites and 1 anion vacancy, in a cell of 32 formula units, as a (001) film at 0% strain: the host changes", "HfO2 with 1 X on cation sites and 1 anion vacancy, in a cell of 32 formula units, as a (001) film at 0% strain: the element X changes", "HfO2 with n Ca on cation sites and n anion vacancies, in a cell of 32 formula units, as a (001) film at 0% strain: the number n changes", "HfO2 with 1 Ca on cation sites and 1 anion vacancy, in a cell of 32 formula units, as a (001) film: the strain changes"], "method": "Plane-wave PAW DFT in our DFT code, with static nuclei, in a neutral periodic cell of 32 formula units, Hf31CaO63. Structures were searched with the learned potential PET-MAD, which also proposed the steps, and relaxed on r²SCAN+rVV10's forces at the k-point (¼, ¼, ¼). Values in r²SCAN, PBEsol and LDA are each relaxed again in that functional, on its own lattice, and HSE06's are single points on the r²SCAN+rVV10 structures. Energies, gaps and charges are taken on four k-points that include Γ, after a search for lower electronic states, which also tries spin in the main method, and in the others if the gap is narrow. A gap is between the last filled and the first empty level there, a defect's included. The smooth cutoff is centred at 570 eV, or 510 eV in HSE06. The film is a bulk cell with no surfaces, whose plane is held at this strain from the same composition's stress-free polar phase (positive is tensile). It can stretch and shear out of that plane. The polar phase's long axis is a, its polar and spacer layers alternate along b, and its polar axis is c. Space groups are those of the pure oxides. The starting state was tested for a plateau by relaxing its atoms further, towards 0.001 eV/Å, and then its cell if they moved, and any fall of over 0.5 meV per formula unit was kept. The reversed states and any minimum on a route weren't tested so. The cations are in one fixed quasi-random arrangement. Coordinations are Hoppe's effective ones, with their weighted bond lengths. The dopants' and vacancies' sites aren't searched again in the reversed state, so it can differ in energy. Uniform reversal is a climbing elastic band on which the rows of anions along c are held in step, as is the ions' net shift along a and b. The atoms are otherwise free. A barrier is its top over the starting state. That top wasn't tested for a second unstable direction, so a lower way may lie beside it. The polarisation is half the charge that a reversal moves along c, by Berry phases. Those phases, and the images' and the reversed state's energies, are at (¼, ¼, ¼). The steepest slope is the field along c at which the band's own path would run downhill throughout. Nothing is relaxed in a field, so it only estimates the intrinsic coercive field. Real films switch by nuclei and moving walls, at lower fields. The free path holds no atoms, and its barrier depends on the cell's size. It was searched with PET-MAD, on which its way between the saddles rests. The other methods have only the saddle that is highest in the main one.", "known_errors": ["The checks against measurements give mean differences, for r²SCAN+rVV10 unless another method is named. Our marks were set beforehand. A value's is in brackets, and changes between compositions or stresses have to be within 50% of their size, with 80% going the right way.", "The polarisation by the tetragonal route, against spontaneous ones inferred from Y-doped HfO2 films: 12% off on 3 values (mark 20%). This met our marks.", "That polarisation, against √3 times the remanent one of (111) HfO2 films with Ce, Y or Zr: 2.1 times as large on 5 values (mark 20%); the changes are 46% off; 2 of 2 go the right way. This missed our marks. A remanent value counts only the part of a film that is polar and switches.", "The steepest slope of a uniform reversal's energy against its polarisation, on the route where it's least, against the coercive fields along c of (111) HfO2 films with Ce, Y or Zr: 7.7 times as large on 5 values (mark 50%). This missed our marks. Films switch by nuclei and moving walls.", "Barriers have no measured values. Other dopants weren't checked, nor the effects of vacancies or strain.", "VASP's r²SCAN+rVV10 differs by 4% on 22 barriers (of 74 meV per formula unit on average).", "In undoped crystals, on 24 barriers (of 106 meV per formula unit on average), the differences from the RPA are 5% for r²SCAN+rVV10, 7% for r²SCAN, 5% for PBEsol, 9% for LDA and 12% for HSE06.", "The free path is searched twice, the second time harder, and the lower sound one is kept. ", "Our DFT code warns that the Berry phases' mesh is coarse, but 2×2×4 k-points changed 15 polarisations by 0.3% at most.", "Another quasi-random arrangement of the dopants changed 48 uniform barriers by 11% on average, and 37 meV per formula unit at most."], "doubts": ["Some of these results are doubtful; see the notes after them."], "starting_state": {"r²SCAN+rVV10": {"a_b_c_A": [5.235, 5.021, 5.063], "volume_per_cation_site_A3": 33.28, "by_element": {"Ca": {"coordination": 5.9, "bond_A": 2.292, "bader_charge_e": 1.58}, "Hf": {"coordination": 6.7, "bond_A": 2.128, "bader_charge_e": 2.73}, "O": {"coordination": 3.4, "bond_A": 2.13, "bader_charge_e": -1.37}}, "mean_anion_shifts_from_fluorite_A": {"tetragonal_along_a": 0.342, "polar_along_c": 0.276, "antipolar_along_c": 0.277}, "mean_stress_in_the_plane_GPa": 0.0}, "gap_eV": {"r²SCAN+rVV10": 4.04, "HSE06": 5.21}}, "uniform_reversal": {"by the tetragonal structure": {"motion": "The threefold oxygens go back through their fluorite sites, and the same layers end polar.", "barrier_meV_per_formula_unit": {"r²SCAN+rVV10": 69.0, "r²SCAN": 69.6, "PBEsol": 64.7, "LDA": 62.8, "HSE06": 64.3}, "polarisation_uC_per_cm2": {"r²SCAN+rVV10": 49.5, "r²SCAN": 47.9, "PBEsol": 50.0, "LDA": 52.1}, "steepest_slope_as_a_field_there_and_back_MV_per_cm": {"r²SCAN+rVV10": [15.2, 12.4], "r²SCAN": [16.0, 12.7], "PBEsol": [14.4, 11.6], "LDA": [14.0, 11.9]}, "reversed_state's_energy_meV_per_formula_unit": {"r²SCAN+rVV10": 17.2, "r²SCAN": 16.3, "PBEsol": 15.3, "LDA": 16.1}, "r²SCAN+rVV10": {"tetragonal_minimum": "yes", "anions'_mean_travel_against_the_cations_A": 0.536, "effective_charge_of_an_anion_over_that_travel_e": -1.95, "images": {"charge_switched_uC_per_cm2": [0.0, 5.9, 12.0, 18.7, 26.2, 35.1, 43.2, 53.9, 62.0, 75.0, 85.0, 92.5, 99.0], "energy_meV_per_formula_unit": [0.0, 7.5, 25.2, 45.3, 60.0, 65.0, 64.4, 66.8, 68.8, 63.0, 44.6, 25.8, 17.2], "largest_force_left_eV_per_A": 0.03}}, "top": {"r²SCAN+rVV10": {"a_b_c_A": [5.235, 5.021, 5.067], "angles_deg": [90.6, 90.0, 90.0], "volume_per_cation_site_A3": 33.3, "by_element": {"Ca": {"coordination": 6.5, "bond_A": 2.312, "bader_charge_e": 1.58}, "Hf": {"coordination": 6.3, "bond_A": 2.122, "bader_charge_e": 2.73}, "O": {"coordination": 3.2, "bond_A": 2.126, "bader_charge_e": -1.37}}, "mean_anion_shifts_from_fluorite_A": {"tetragonal_along_a": 0.285, "polar_along_c": -0.054, "antipolar_along_c": -0.056}, "mean_stress_in_the_plane_GPa": -0.2}, "gap_eV": {"r²SCAN+rVV10": 4.6, "HSE06": 5.76}}}, "with the layers changing roles": {"motion": "The spacer layers turn polar as the polar ones turn into spacers. Halfway is the Pbcn structure, or the tetragonal one where the antipolar shift vanishes.", "barrier_meV_per_formula_unit": {"r²SCAN+rVV10": 71.9, "r²SCAN": 43.7, "PBEsol": 47.0, "LDA": 66.1, "HSE06": 67.0}, "another_way": "In r²SCAN+rVV10 this band keeps an antipolar shift halfway, as the Pbcn structure does. A second band to the same state, begun by the tetragonal structure, didn't settle on a saddle. Its highest image lies at 71.5 meV per formula unit.", "polarisation_uC_per_cm2": {"r²SCAN+rVV10": 50.4, "r²SCAN": 48.4, "PBEsol": 50.4, "LDA": 52.7}, "steepest_slope_as_a_field_there_and_back_MV_per_cm": {"r²SCAN": [27.3, 18.9], "PBEsol": [25.2, 17.4]}, "reversed_state's_energy_meV_per_formula_unit": {"r²SCAN+rVV10": 17.8, "r²SCAN": 17.0, "PBEsol": 18.1, "LDA": 20.1}, "no_field": "In r²SCAN+rVV10 and LDA the band takes another way, or is too irregular for one.", "antipolar_shift_near_halfway_A": {"r²SCAN+rVV10": 0.23, "r²SCAN": 0.25, "PBEsol": 0.26, "LDA": 0.23}, "r²SCAN+rVV10": {"anions'_mean_travel_against_the_cations_A": 0.545, "effective_charge_of_an_anion_over_that_travel_e": -1.95, "images": {"charge_switched_uC_per_cm2": [0.0, 5.8, 12.1, 18.9, 26.7, 35.5, 45.4, 43.2, 43.2, 45.9, 48.6, 50.5, 51.5, 52.1, 52.4, 52.5, 52.9, 54.4, 58.0, 63.7, 68.7, 72.1, 79.5, 86.8, 91.9, 96.6, 100.8], "energy_meV_per_formula_unit": [0.0, 6.8, 23.2, 43.1, 60.4, 69.9, 71.8, 71.6, 69.5, 59.4, 45.7, 33.0, 23.5, 18.0, 15.2, 14.6, 17.5, 26.1, 40.4, 51.8, 56.1, 57.3, 47.0, 44.0, 38.2, 23.8, 17.8], "largest_force_left_eV_per_A": 0.08}}, "top": {"r²SCAN+rVV10": {"a_b_c_A": [5.235, 5.021, 5.064], "angles_deg": [90.3, 88.3, 90.0], "volume_per_cation_site_A3": 33.27, "by_element": {"Ca": {"coordination": 6.6, "bond_A": 2.314, "bader_charge_e": 1.58}, "Hf": {"coordination": 6.3, "bond_A": 2.125, "bader_charge_e": 2.73}, "O": {"coordination": 3.2, "bond_A": 2.128, "bader_charge_e": -1.37}}, "mean_anion_shifts_from_fluorite_A": {"tetragonal_along_a": 0.28, "polar_along_c": 0.029, "antipolar_along_c": 0.061}, "mean_stress_in_the_plane_GPa": -0.3}, "gap_eV": {"r²SCAN+rVV10": 4.53, "HSE06": 5.7}}}, "across the cation planes": {"motion": "The threefold oxygens go on through a plane of cations, by the Pbcm structure. That moves charge the opposite way to the other two routes.", "barrier_meV_per_formula_unit": {"r²SCAN+rVV10": 167.9, "r²SCAN": 180.2, "PBEsol": 169.5, "LDA": 167.2, "HSE06": 196.7}, "polarisation_uC_per_cm2": {"r²SCAN+rVV10": 66.5, "r²SCAN": 67.6, "PBEsol": 66.3, "LDA": 66.1}, "steepest_slope_as_a_field_there_and_back_MV_per_cm": {"r²SCAN+rVV10": [18.5, 18.5], "r²SCAN": [19.1, 19.1], "PBEsol": [18.7, 18.7], "LDA": [19.4, 19.3]}, "reversed_state's_energy_meV_per_formula_unit": {"r²SCAN+rVV10": -0.1, "r²SCAN": -0.1, "PBEsol": -0.1, "LDA": -0.1}, "r²SCAN+rVV10": {"anions'_mean_travel_against_the_cations_A": 0.693, "effective_charge_of_an_anion_over_that_travel_e": -2.02, "images": {"charge_switched_uC_per_cm2": [0.0, 7.4, 17.7, 31.3, 48.0, 66.5, 85.0, 101.8, 115.5, 125.7, 133.1], "energy_meV_per_formula_unit": [0.0, 9.6, 43.1, 94.8, 145.4, 167.6, 145.2, 94.4, 42.5, 9.3, -0.1], "largest_force_left_eV_per_A": 0.05}}, "top": {"r²SCAN+rVV10": {"a_b_c_A": [5.235, 5.021, 4.949], "volume_per_cation_site_A3": 32.52, "by_element": {"Ca": {"coordination": 5.2, "bond_A": 2.27, "bader_charge_e": 1.58}, "Hf": {"coordination": 6.1, "bond_A": 2.111, "bader_charge_e": 2.71}, "O": {"coordination": 3.1, "bond_A": 2.101, "bader_charge_e": -1.36}}, "mean_anion_shifts_from_fluorite_A": {"tetragonal_along_a": 0.354, "polar_along_c": 0.609, "antipolar_along_c": 0.609}, "mean_stress_in_the_plane_GPa": 0.0}, "gap_eV": {"r²SCAN+rVV10": 3.8, "HSE06": 4.9}}}}, "easiest_uniform_route": {"r²SCAN+rVV10": "by the tetragonal structure", "r²SCAN": "with the layers changing roles", "PBEsol": "with the layers changing roles", "LDA": "by the tetragonal structure", "HSE06": "by the tetragonal structure"}, "lowest_free_path_found": {"search": "PET-MAD relaxed 14 paths, towards 3 reversed states. The one that was kept, by its r²SCAN+rVV10 top, began as the route across the cation planes, taken by single rows of oxygen. It has 8 high summits in PET-MAD, of which r²SCAN+rVV10 refined 2.", "barrier_meV_per_formula_unit": {"r²SCAN+rVV10": 35.8, "r²SCAN": 35.4, "PBEsol": 32.1, "LDA": 34.9, "HSE06": 37.0}, "PET-MAD": {"deepest_well_on_the_way_under_both_polar_states_meV_per_formula_unit": 47}, "r²SCAN+rVV10": {"barrier_eV_per_cell": 1.15, "barrier_over_the_lowest_uniform_one": 0.52, "rows_of_oxygen_at_the_top": {"under a fifth of the way": 4, "on their way": 4, "over four fifths of the way": 0}}, "top": {"r²SCAN+rVV10": {"a_b_c_A": [5.235, 5.021, 5.086], "angles_deg": [87.2, 90.1, 90.0], "volume_per_cation_site_A3": 33.38, "by_element": {"Ca": {"coordination": 5.9, "bond_A": 2.296, "bader_charge_e": 1.58}, "Hf": {"coordination": 6.6, "bond_A": 2.125, "bader_charge_e": 2.72}, "O": {"coordination": 3.4, "bond_A": 2.125, "bader_charge_e": -1.36}}, "mean_anion_shifts_from_fluorite_A": {"tetragonal_along_a": 0.33, "polar_along_c": 0.406, "antipolar_along_c": 0.41}, "mean_stress_in_the_plane_GPa": 0.6}, "gap_eV": {"r²SCAN+rVV10": 4.14, "HSE06": 5.29}}}, "changes": {"from": "HfO2 with Ca on 3.12% of the cation sites and compensating vacancies on 1.56% of the O sites, stress-free", "the barrier to uniform reversal by the tetragonal structure, in meV per formula unit": {"r²SCAN+rVV10": 3.4, "r²SCAN": -0.3, "PBEsol": 3.6, "LDA": 3.8, "HSE06": 4.2, "methods_agree_on_the_sign": "too close to tell"}, "the barrier to uniform reversal with the layers changing roles, in meV per formula unit": "Not compared, as the two cases' bands pass by different structures halfway.", "the barrier to uniform reversal across the cation planes, in meV per formula unit": {"r²SCAN+rVV10": 2.2, "r²SCAN": 2.2, "PBEsol": 2.1, "LDA": 2.6, "HSE06": 1.6, "methods_agree_on_the_sign": "too close to tell"}, "the barrier on the lowest free path found, in meV per formula unit": {"r²SCAN+rVV10": -20.4, "r²SCAN": -24.9, "PBEsol": -22.9, "LDA": -19.9, "methods_agree_on_the_sign": "yes"}, "the polarisation that reverses by the tetragonal structure, in μC/cm²": {"r²SCAN+rVV10": 0.1, "r²SCAN": 0.1, "PBEsol": 0.1, "LDA": 0.0, "methods_agree_on_the_sign": "too close to tell"}, "the polarisation that reverses across the cation planes, in μC/cm²": {"r²SCAN+rVV10": 0.1, "r²SCAN": 0.0, "PBEsol": 0.0, "LDA": 0.0, "methods_agree_on_the_sign": "too close to tell"}}, "r²SCAN+rVV10_structure_at_the_top_by_the_tetragonal_structure": {"cell_A": [[10.47, 0.0, 0.0], [0.0, 10.042, 0.0], [0.007, -0.111, 10.133]], "fractional_positions": {"Ca": "0.9977 0.0027 0.0218", "Hf": "0.9963 0.0026 0.5248; 0.0069 0.2390 0.2657; 0.0085 0.2465 0.7730; 0.9981 0.5039 0.0212; 0.9935 0.4895 0.5092; 0.0050 0.7517 0.2705; 0.0177 0.7337 0.7559; 0.2503 0.9968 0.2674; 0.2570 0.0086 0.7780; 0.2426 0.2467 0.0212; 0.2430 0.2491 0.5223; 0.2492 0.5025 0.2728; 0.2622 0.5083 0.7792; 0.2411 0.7516 0.0241; 0.2495 0.7565 0.5226; 0.4993 0.0014 0.0261; 0.4932 0.0054 0.5230; 0.4963 0.2474 0.2716; 0.5079 0.2563 0.7733; 0.4947 0.5046 0.0300; 0.4899 0.5000 0.5194; 0.5040 0.7463 0.2815; 0.5145 0.7487 0.7767; 0.7493 0.9987 0.2681; 0.7420 0.0134 0.7624; 0.7434 0.2394 0.0231; 0.7459 0.2509 0.5118; 0.7540 0.4924 0.2678; 0.7589 0.5026 0.7698; 0.7421 0.7409 0.0345; 0.7548 0.7503 0.5232", "O": "0.1490 0.1250 0.1511; 0.0967 0.1180 0.3962; 0.1496 0.1138 0.6417; 0.1149 0.1289 0.8896; 0.0881 0.3639 0.1302; 0.1497 0.3682 0.3833; 0.0875 0.3581 0.6264; 0.1636 0.3716 0.8825; 0.1472 0.6143 0.1400; 0.0972 0.6182 0.3917; 0.1562 0.6213 0.6471; 0.1100 0.6193 0.8944; 0.1078 0.8611 0.1432; 0.1562 0.8669 0.3841; 0.0959 0.8607 0.6243; 0.1491 0.8670 0.8777; 0.3956 0.1334 0.1400; 0.3464 0.1288 0.3911; 0.3992 0.1426 0.6409; 0.3583 0.1403 0.8922; 0.3409 0.3876 0.1307; 0.3982 0.3818 0.3828; 0.3377 0.3924 0.6293; 0.4144 0.3967 0.8799; 0.3959 0.6350 0.1484; 0.3484 0.6284 0.3950; 0.4087 0.6399 0.6447; 0.3590 0.6413 0.8958; 0.3494 0.8873 0.1296; 0.4031 0.8809 0.3889; 0.3437 0.8936 0.6328; 0.4140 0.8921 0.8802; 0.6411 0.1151 0.1439; 0.5963 0.1253 0.3932; 0.6452 0.1385 0.6426; 0.6015 0.1228 0.8936; 0.5922 0.3649 0.1376; 0.6460 0.3747 0.3893; 0.5930 0.3903 0.6461; 0.6662 0.3670 0.8852; 0.6424 0.6179 0.1600; 0.5984 0.6322 0.4146; 0.6629 0.6447 0.6652; 0.6071 0.6246 0.9096; 0.5961 0.8667 0.1459; 0.6552 0.8754 0.3990; 0.5971 0.8903 0.6519; 0.6795 0.8772 0.9001; 0.8802 0.1385 0.1553; 0.8464 0.1135 0.4040; 0.8964 0.1291 0.6465; 0.8529 0.1276 0.8909; 0.8384 0.3918 0.1153; 0.8966 0.3684 0.3754; 0.8376 0.3863 0.6231; 0.9167 0.3998 0.8670; 0.8967 0.6268 0.1488; 0.8444 0.6162 0.3993; 0.9080 0.6203 0.6394; 0.8628 0.6592 0.8924; 0.8481 0.8742 0.1420; 0.9036 0.8667 0.4014; 0.8553 0.8734 0.6679"}}, "notes_on_the_results": {"doubts": ["In r²SCAN+rVV10 the band with the layers changing roles turns sharply at its highest image, which thus wasn't climbing when the band ended. So that barrier is only that image's height, and may be no saddle's.", "In PET-MAD the free path passes through a structure 47 meV per formula unit below both polar states. The barrier that is given counts from the start, and the climb out of that structure is larger."]}, "run_times": ["tighter r²SCAN+rVV10 relaxations of the phases in our DFT code, 6 runs (95 atoms): 75 to 170 s each on 8 vCPUs (AMD EPYC, Intel Xeon).", "one route's r²SCAN+rVV10 relaxations and elastic bands in our DFT code, with starts and steps from PET-MAD, 4 runs (95 atoms): 606 to 2,998 s each on 8 vCPUs (AMD EPYC, Intel Xeon).", "a search for paths with PET-MAD, and its r²SCAN+rVV10 saddles in our DFT code, 2 runs (95 atoms): 1,042 to 1,689 s each on 16 vCPUs (Intel Xeon).", "r²SCAN+rVV10 single points in our DFT code, with a search for lower electronic states and Bader charges (95 atoms): 1,929 s on 8 vCPUs (Intel Xeon).", "the phases, bands and saddle relaxed again in r²SCAN, in our DFT code, with steps from PET-MAD (95 atoms): 5,005 s on 8 vCPUs (Intel Xeon).", "tighter r²SCAN relaxations of the phases in our DFT code (95 atoms): 524 s on 8 vCPUs (AMD EPYC).", "r²SCAN single points in our DFT code, with a search for lower electronic states (95 atoms): 1,441 s on 8 vCPUs (Intel Xeon).", "the phases, bands and saddle relaxed again in PBEsol, in our DFT code, with steps from PET-MAD (95 atoms): 4,694 s on 8 vCPUs (Intel Xeon).", "tighter PBEsol relaxations of the phases in our DFT code (95 atoms): 615 s on 8 vCPUs (Intel Xeon).", "PBEsol single points in our DFT code, with a search for lower electronic states (95 atoms): 386 s on 8 vCPUs (Intel Xeon).", "the phases, bands and saddle relaxed again in LDA, in our DFT code, with steps from PET-MAD (95 atoms): 3,377 s on 8 vCPUs (Intel Xeon).", "tighter LDA relaxations of the phases in our DFT code (95 atoms): 207 s on 8 vCPUs (AMD EPYC).", "LDA single points in our DFT code, with a search for lower electronic states (95 atoms): 555 s on 8 vCPUs (Intel Xeon).", "HSE06 single points in our DFT code, with a search for lower electronic states (95 atoms): 4,312 s on 16 vCPUs (Intel Xeon).", "r²SCAN+rVV10 single points in our DFT code, with a search for lower electronic states and Berry phases (95 atoms): 6,359 s on 8 vCPUs (Intel Xeon).", "r²SCAN single points in our DFT code, with a search for lower electronic states and Berry phases (95 atoms): 8,503 s on 8 vCPUs (Intel Xeon).", "PBEsol single points in our DFT code, with a search for lower electronic states and Berry phases (95 atoms): 795 s on 8 vCPUs (AMD EPYC).", "LDA single points in our DFT code, with a search for lower electronic states and Berry phases (95 atoms): 2,739 s on 8 vCPUs (Intel Xeon).", "r²SCAN+rVV10 single points in our DFT code, with a search for lower electronic states (95 atoms): 215 s on 8 vCPUs (Intel Xeon)."]}